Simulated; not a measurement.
{"formula": "GaPaMoO6", "space_group": "P4_2nm", "property": "spin–orbit splittings at the band edges", "method": {"name": "r²SCAN with spin–orbit coupling", "program": "dft", "known_error": "In our tests on 11 semiconductors with no atom heavier than tellurium, r²SCAN's split-off energies were typically 5% under the measured ones (in Carrier and Wei, arXiv:cond-mat/0403409), while its gaps are usually too narrow, and its spin splittings have had only one test against measurement (Sakano et al., arXiv:1205.3005)."}, "notes": ["The bands, and so the gap, were made self-consistent with spin–orbit coupling, with no atom moved.", "Coordinates of k are in the reciprocal axes of the conventional cell.", "The remaining notes are on the crystal's structure and ground state.", "Few compounds of Pa have been made, so a missing competing phase is likelier than usual.", "Where empty 5f levels set the gap, that in r²SCAN can be far narrower than a hybrid functional's, and we haven't tested it against measurement."], "caution": "Some of these results are doubtful; see the notes after them.", "values": {"r²SCAN_gap_without_the_coupling_eV": 0.48, "r²SCAN_gap_with_the_coupling_eV": 0.45, "valence_top_at": "near k = (0.5, 0.46, 0.5)", "conduction_bottom_at": "A", "valence_spin_splitting_meV": 16, "valence_spin_splitting_coefficient_α_eV_Å": 0.15, "conduction_spin_splitting_meV": 0, "conduction_spin_splitting_coefficient_α_eV_Å": "under 0.05"}, "structure": {"cell": {"a": 4.776, "c": 9.557}, "sites": [["Ga", "2a", 0, 0, 0], ["Pa", "2a", 0, 0, 0.3432], ["Mo", "2a", 0, 0, 0.6648], ["O", "4c", 0.1842, 0.1842, 0.8377], ["O", "4c", 0.2173, 0.2173, 0.1582], ["O", "4c", 0.2164, 0.2164, 0.5108]], "relaxed_in": "r²SCAN", "starting_structure": "a calculated one from the Alexandria database"}, "ground_state": {"method": "r²SCAN", "program": "dft", "energy_above_hull_meV_per_atom": 159, "magnetic_order": "none"}, "notes_on_the_results": {"notes": ["r²SCAN's gap with the coupling, 0.45 eV, is well under HSE06's with spin–orbit coupling, 1.68, which can make the spin splittings many times too large.", "Without the coupling, the conduction edge at A has three levels within 203 meV. With it, the second pair of levels there lies 64 meV higher than the first, and the third 262 meV higher. The closest fit to one threefold level has a split-off energy of 122 meV, with the reverse of the coupling's sign in p orbitals. That doesn't count as a value, since they may be unrelated f levels of Pa.", "Without the coupling, the valence edge isn't a threefold level that lies clear of the other bands, so it gets no split-off energy.", "Spins at the valence edge: the band's two branches lie 16 meV apart. The edge lies 0.055 Å⁻¹ from A, where time reversal makes them meet, and 2.9 meV higher than the band there. Near A they part by 2αk, with a linear coefficient α of 0.15 eV Å across [0 0 1] and next to nothing along it. The spins circle round the point at right angles to k, in Rashba's pattern. Their component along any one axis makes up at most 50% of their squared length, with each direction of k weighted by its splitting squared. Rashba's pattern makes up 100% of the spins' squared length, with the same weights.", "Spins at the conduction edge: the band's two branches lie within 1 meV of each other. Near A they have no splitting that is linear in k, or one with a coefficient under 0.05 eV Å. The fit gives about 0.020, which is too small to be resolved here."]}, "run_times": {"this_property": ["r²SCAN+SOC single point with band energies (18 atoms, 64 k-points, with a search for the band edges over many further k-points): 61 s on 16 vCPUs (Intel Xeon)."]}}